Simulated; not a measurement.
{"formula": "C4S6", "space_group": "P2_1/c", "property": "effective masses", "method": {"name": "r²SCAN+rVV10 without spin–orbit coupling or phonons, as the bare bands' conductivity masses, averaged over each edge's carriers at 300 K", "program": "The DFT code and BoltzTraP2 26.3.1", "known_error": "We have no test on crystals of molecules, whose masses depend strongly on the functional, and whose real carriers often hop as small polarons."}, "notes": ["A carrier's mass is the harmonic mean over directions.", "The distance to the next band is the least at one k-point, among the states within 0.1 eV of the edge.", "Coordinates of k are in the reciprocal axes of the conventional cell.", "The remaining notes are on the crystal's structure and ground state.", "A real form can lie above another if it is made at high pressure or temperature. DFT can also misrank two forms, as r²SCAN puts rutile above anatase, and hcp Co above bcc."], "caution": "Some of these results are doubtful; see the notes after them.", "structure": {"cell": {"a": 5.746, "b": 6.675, "c": 10.449, "beta": 108.72}, "sites": [["C", "4e", 0.0745, 0.0068, 0.4607], ["C", "4e", 0.2141, 0.6883, 0.6035], ["S", "4e", 0.0282, 0.2098, 0.3531], ["S", "4e", 0.2892, 0.6811, 0.9784], ["S", "4e", 0.3657, 0.0119, 0.179]], "relaxed_in": "r²SCAN+rVV10", "starting_structure": "a measured one from the Crystallography Open Database"}, "values": {"electron_mass_mₑ": 2.2, "electron_masses_by_direction_mₑ": {"along c": 1.3, "along b": 2.5, "normal to the bc plane": 4.2}, "electron_density_of_states_mass_mₑ": 4.5, "effective_density_of_conduction_states_at_300_K_per_cm3": 2.4e+20, "conduction_bottom_at": "Γ", "distance_to_the_next_conduction_band_eV": 0.0, "hole_mass_mₑ": 2.4, "hole_masses_by_direction_mₑ": {"at 19° from [101]": 1.3, "along b": 3.0, "at 15° from [10−1]": 5.8}, "hole_density_of_states_mass_mₑ": 3.7, "effective_density_of_valence_states_at_300_K_per_cm3": 1.8e+20, "valence_top_at": "near k = (0.5, 0.15, 0.01)", "distance_to_the_next_valence_band_eV": 0.23}, "ground_state": {"method": "r²SCAN+rVV10", "program": "dft", "energy_above_hull_meV_per_atom": 315, "magnetic_order": "none"}, "notes_on_the_results": {"notes": ["The conduction band comes within 0.02 eV of its bottom at a point near k = (0.5, 0.15, 0.01) too.", "HSE06 puts a band edge in another valley, so the masses may differ from these.", "The remaining notes are on the crystal's structure and ground state.", "Another structure of this formula, one from the Materials Project in space group P2_1/c too, made of separate C₄S₆ molecules whose atoms are bonded differently, lies 35 meV per atom below the crystal.", "In our tests on crystals of molecules, so narrow a gap in r²SCAN+rVV10 was typically 25 to 40% narrower than HSE06's, which may itself be too narrow."]}, "run_times": {"this_property": ["r²SCAN+rVV10 single point with band energies, 6 runs (20 atoms, 30 k-points): from 10 s (bands at 45 k-points) to 34 s (bands at 320 k-points) on 16 vCPUs (Intel Xeon), summing to 2.0 min.", "r²SCAN+rVV10 single point with band energies (20 atoms, 30 k-points, bands at 1 k-point): 17 s on 4 vCPUs (Intel Xeon).", "BoltzTraP2, band interpolation and Boltzmann transport (20 atoms, 7 bands, 642 irreducible k-points): 16 s on 4 vCPUs (Intel Xeon).", "Together these used 35 vCPU-minutes."]}}